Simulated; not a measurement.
{"film": "amorphous Ga–Zn oxide (Ga:Zn = 1:2)", "defect": "an oxygen vacancy", "method": "Plane-wave PAW DFT in VASP 6.6.1, with the potentials In_d, Ga_d_GW, Zn, O and H, at 450 eV, in a periodic amorphous cell of about 72 metal atoms, made self-consistent at the one k-point (¼, ¼, ¼). Each run begins with a rough one in PBEsol, which in a charged cell gives a BRMIX warning, as it starts from neutral atoms. Every run is a single point at a structure that r²SCAN relaxed in our DFT code, in a cell that a learned potential had quenched. A defect's structure is a minimum from a search about one site. It needn't be the lowest there, nor its charge the stable one. The cell has one defect for about 100 O, and a uniform background cancels any charge. Its O are matched to the perfect film's by the least movement, which also names any vacant site, and a distance from the defect is from the nearest of that site and its H. r²SCAN and LAK are meta-GGAs, and HSE06 is a screened hybrid. A shift is a core electron's binding energy, as XPS sees it, less its element's mean in the perfect cell. An initial-state shift has no hole, and is that of the depth of r²SCAN's 1s level, for the metals too. A shift with the hole comes from the cost in total energy of taking an electron from one atom's O 1s, In 3d, Ga 2p or Zn 2p shell and out of the cell, while the valence electrons relax, without spin, and the atoms and the other core electrons are held. That cost less the 1s level's depth is set against its mean over eight O, or two atoms of that metal, drawn at random from the perfect cell, and the difference is added to the initial-state shift. A defect's cell is aligned with the perfect one on the levels of the half of the atoms that lie furthest from the defect. The atoms described are any hydroxyl's O, the nearest metal to any H on metal and, where electrons are trapped, the nearby metal or pair of metals whose spheres gain most s electrons in r²SCAN. Beside an H, those must also match the metals that hold the electrons in our DFT code. If that leaves no O or no metal, the most changed one is added, which is that within 4 Å whose 1s level the defect moves most, up or down. In, Ga and Zn count as bonded to O within 2.65, 2.35 and 2.5 Å, and to H within 2.45, 2.2 and 2.25, and H to O within 1.3.", "film's_making": "The film is modelled by 7 cubic, periodic and stoichiometric cells of 156 atoms, with no surface and no hydrogen of their own. A learned potential cooled each from a melt, at 30 K/ps from 1,900 to 700 K, at no pressure. Most compositions were cooled more slowly, but those like this one then tend to crystallise. 1 more of this film's cells was dropped for beginning to crystallise. r²SCAN relaxed the cells to zero pressure, though a cube keeps a shear stress of about 1 GPa, and aged them: it put a vacancy (neutral, and +2) or a proton at each O, or a hydride beside each metal atom, relaxed, undid that and relaxed again, and kept any form that was over 0.04 eV lower with no O–O or metal–metal bond. A wider search can still find lower ones. A sputtered or ALD film isn't made so, and its structure may differ.", "known_errors": "An initial-state shift can have the wrong sign beside a defect: in our first 450 or so defects, r²SCAN's hole added 0.4 to 1.0 eV at a hydroxyl, and took 0.3 to 1.0 eV from a metal with trapped electrons, 0.2 ± 0.1 from a hydride's metal and 0.1 ± 0.2 from an O beside a vacancy. Beside a charged defect that was alone, with no free carriers, the shifts would be roughly 0.2 eV higher for each positive charge and lower for each negative one, which can be 100% of them, and that isn't added. The few drawn atoms leave the zero of the shifts with a hole unsure by about 0.04 eV, or 8% of a shift of 0.5 eV. In five defects' cells, a cutoff of 600 eV or four k-points moved r²SCAN's shifts by at most 0.01 eV, or 2% of their mean size. Between gases, such shifts were within about 5% of those of PySCF with all electrons, though each metal had only two or three gases. No larger cell was tried, and no second code has repeated a film.", "lab_check": "Against hydroxyls' measured O 1s shifts in eight crystalline hydroxides and oxyhydroxides, r²SCAN's were 14% (0.16 eV) off on average, mostly too small, which passes our bar of 25%. LAK's and HSE06's were 12% off. In amorphous InGaZnO₄, ZnGa₂O₄ and ZnAl₂O₄, seven separations of O 1s from a metal's line, less the same in that metal's own oxide, were 92% (0.23 eV) off in r²SCAN, which misses that bar, though the sources themselves scatter by 0.1 to 0.3 eV. The shifts of metal–metal bonds in GaSe and InSe had the right sign and were 33% too small, but are too few for a test. No shift at a vacancy or a hydride was checked.", "series": "XPS shifts: oxygen vacancies in amorphous Ga–Zn oxide (Ga:Zn = 1:2)", "cell": {"name": "cell 4, site 120", "atoms_with_no_defect": "Ga24 Zn48 O84", "side_Å": 12.56, "film's_density_g/cm³": 5.14}, "charge": "+2", "metals_about_the_vacant_site_in_the_perfect_film": "Zn4", "atoms_within_4_Å_of_the_defect_or_described_below,_by_their_numbers_in_this_cell,_xyz_in_Å": "the vacant site: 0.00 0.00 0.00; Zn 39: -1.33 -1.83 0.66; Zn 26: -0.08 -1.13 -2.19; O 136: 1.41 -1.83 -1.32; O 92: 2.12 -0.25 1.62; Zn 29: 2.59 -0.86 -0.09; O 78: -1.69 2.09 0.62; O 106: -1.40 -2.11 -1.10; Zn 44: 0.08 2.32 1.64; Zn 64: -2.01 2.04 -1.46; Zn 63: 0.99 -1.54 2.66; O 79: -0.91 -2.02 2.45; O 150: -3.02 -0.88 1.08; O 148: -0.29 2.57 -2.17; O 103: -1.32 -0.06 -3.11; O 130: 1.73 2.86 0.73; Ga 12: -3.16 0.99 1.02; O 96: 3.45 0.52 -1.21; O 114: 0.24 1.62 3.37; O 141: -3.51 0.87 -1.00; Zn 59: 1.02 3.53 -1.23", "atoms": [{"line": "O 1s of atom 79", "is": "the most changed O within 4 Å", "neighbours_(and_how_many_O_each_metal_has)": "Zn at 1.84 Å (3 O), Zn at 1.98 Å (4 O), Zn at 2.00 Å (4 O), Zn at 2.02 Å (4 O)", "from_the_defect_Å": 3.3, "in_the_perfect_film": "Zn at 1.90 Å (4 O), Zn at 1.98 Å (4 O), Zn at 1.98 Å (4 O), Zn at 2.03 Å (4 O)", "moved_from_there_Å": 0.23, "initial-state_shift_in_r²SCAN_eV": 0.64, "of_which_the_change_from_the_perfect_film_eV": 0.41, "shift_with_the_hole_eV": {"r²SCAN": 0.48, "LAK": 0.46, "HSE06": 0.51}}, {"line": "Zn 2p of atom 39", "is": "the most changed metal within 4 Å", "neighbours": "O at 1.79, 1.84 and 1.98 Å; nearest metal Zn at 2.79 Å", "from_the_defect_Å": 2.36, "in_the_perfect_film": "O at 1.90, 1.91, 1.96 and 2.04 Å; nearest metal Zn at 2.71 Å", "moved_from_there_Å": 0.51, "initial-state_shift_in_r²SCAN_eV": 1.22, "of_which_the_change_from_the_perfect_film_eV": 1.19, "shift_with_the_hole_eV": {"r²SCAN": 0.89, "LAK": 0.88, "HSE06": 0.95}}], "other_atoms_within_4_Å": {"columns": "the atom (and its neighbours), its distance from the defect in Å, its initial-state shift in r²SCAN, and the change in that from the perfect film, in eV", "rows": ["Zn 26 (3 O, was 4 O) 2.47 0.93 0.74", "O 136 (GaZn2, was GaZn3) 2.66 0.06 0.02", "O 92 (GaZn2) 2.68 -0.15 0.15", "Zn 29 (4 O, was 5 O) 2.73 -0.15 0.09", "O 78 (GaZn3) 2.75 0.77 0.33", "O 106 (GaZn2, was GaZn3) 2.76 0.04 0.07", "Zn 44 (4 O) 2.84 0.12 0.34", "Zn 64 (4 O) 3.21 -0.01 0.15", "Zn 63 (4 O) 3.23 -0.48 -0.56", "O 150 (GaZn3) 3.32 0.33 0.16", "O 148 (Zn4) 3.38 -0.01 0.10", "O 103 (GaZn2) 3.38 0.26 0.06", "O 130 (GaZn3) 3.42 0.32 0.13", "Ga 12 (5 O) 3.47 0.33 0.15", "O 96 (GaZn3) 3.69 0.23 -0.08", "O 114 (GaZn2) 3.75 -0.05 0.10", "O 141 (Ga2Zn2) 3.75 0.17 0.08", "Zn 59 (4 O) 3.87 0.15 0.14"]}, "initial-state_shifts_in_r²SCAN_of_the_cell's_83_O": {"mean_change_from_the_perfect_film_of_the_12_within_4_Å_eV": 0.13, "greatest_eV": {"here": 0.93, "at_the_same_sites_in_the_perfect_film": 0.81}, "number_over_+0.8_eV": {"here": 1, "at_the_same_sites_in_the_perfect_film": 1}}, "rough_addition_to_the_shifts_beside_the_defect_if_it_were_alone,_with_no_background_or_free_carriers,_as_a_point_charge_in_the_film's_calculated_static_permittivity_eV": 0.5, "mean_seconds_for_one_hole_on_16_vCPUs,_with_the_last_two_starting_from_r²SCAN's_orbitals": {"the start in PBEsol": 272, "r²SCAN": 264, "LAK": 274, "HSE06": 2136}, "run_times": ["r²SCAN ground state, with core levels and field gradients, in VASP, 2 runs (155 to 156 atoms): 490 to 521 s each on 16 vCPUs (Intel Xeon).", "single points with a core hole in r²SCAN, then LAK, then HSE06, in VASP, 2 runs (155 atoms): 2,771 to 3,123 s each on 16 vCPUs (Intel Xeon).", "LAK ground state, with core levels and field gradients, in VASP (155 atoms): 522 s on 16 vCPUs (Intel Xeon).", "HSE06 ground state, with core levels and field gradients, in VASP (155 atoms): 3,580 s on 16 vCPUs (AMD EPYC)."]}